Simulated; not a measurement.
{"formula": "Mg2Ni3In3", "space_group": "P6_3/mcm", "property": "plasma frequency and Fermi velocity", "method": {"name": "r²SCAN", "program": "The DFT code and BoltzTraP2 26.3.1", "known_error": "In our tests on 28 metals, its plasma frequencies missed the measured ones by 13% in the median and were mostly too high, most of all in the magnets Fe and FeSn, at 1.7 and 2.6 times the measured."}, "notes": ["BoltzTraP2 interpolated the bands from 180 irreducible k-points. The sums over the Fermi surface are at 300 K, without spin–orbit coupling. The plasma frequency is Drude's, unscreened. All electrons are taken to have one mean free path λ, which isn't calculated. Correlations that make electrons heavier are left out."], "structure": {"cell": {"a": 7.495, "c": 5.468}, "sites": [["Mg", "4d", "1/3", "2/3", 0], ["Ni", "6g", 0.3937, 0, 0.25], ["In", "6g", 0.7426, 0, 0.25]], "relaxed_in": "r²SCAN", "starting_structure": "a calculated one from the Alexandria database"}, "values": {"plasma_frequency_eV": 3.82, "rms_fermi_velocity_1e5_m_per_s": 5.58, "resistivity_times_mean_free_path_1e-16_ohm_m2": 20.5, "lowest_plasma_frequency_eV": 3.81, "highest_plasma_frequency_eV": 3.86, "resistivity_times_mean_free_path_along_best_axis_1e-16_ohm_m2": 18.1, "resistivity_times_mean_free_path_along_worst_axis_1e-16_ohm_m2": 21.9}, "ground_state": {"method": "r²SCAN", "program": "dft", "energy_above_hull_meV_per_atom": 79, "magnetic_order": "none"}, "notes_on_the_results": {"notes": ["The plasma frequency is 3.81 eV in the ab plane and 3.86 along c, with a root mean square of 3.82. On their own k-mesh, these sums have 0.30 states per eV and atom at the Fermi level.", "The resistivity times λ is 21.9 × 10⁻¹⁶ Ω m² in the ab plane and 18.1 along c, with a harmonic mean of 20.5."]}, "run_times": {"this_property": ["r²SCAN single point with band energies, 5 runs (16 atoms, 189 k-points): from 12 s (bands at 40 k-points) to 26 s (bands at 320 k-points) on 16 vCPUs, summing to 1.7 min.", "BoltzTraP2, band interpolation and Boltzmann transport, 3 runs (16 atoms, 7 bands): from 6 s (84 irreducible k-points) to 8 s (40 irreducible k-points) on 4 vCPUs (AMD EPYC), summing to 21 s.", "Together these used 29 vCPU-minutes."]}}